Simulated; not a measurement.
{"formula": "YAg", "space_group": "Pm-3m", "property": "relaxed structure and ground state", "method": {"name": "r²SCAN", "program": "dft", "in_general": "The crystal is relaxed with density functional theory in a plane-wave PAW code, using r²SCAN, a meta-GGA functional, with spin. DFT starts from a learned potential's guess (PET-MAD or PET-OMat) where that lies near the starting structure, and from the starting structure too where the guess goes far. A few collinear magnetic orders are tried wherever a moment survives, and the relaxation keeps the starting symmetry unless such an order lowers it. All this is at 0 K, for perfectly ordered crystals, without zero-point energy, spin–orbit coupling, a Hubbard U or long-range dispersion forces."}, "structure": {"cell": {"a": 3.625}, "sites": [["Y", "1a", 0, 0, 0], ["Ag", "1b", 0.5, 0.5, 0.5]], "relaxed_in": "r²SCAN", "starting_structure": "a measured one from the Crystallography Open Database", "before_relaxation": {"space_group": "Pm-3m", "cell": {"a": 3.61}, "sites": [["Y", "1a", 0, 0, 0], ["Ag", "1b", 0.5, 0.5, 0.5]]}}, "values": {"volume_Å3_per_atom": 23.82, "density_g_per_cm3": 6.86, "formation_energy_eV_per_atom": -0.323, "cohesive_energy_eV_per_atom": 3.82, "band_gap_eV": 0.0, "magnetic_order": "none"}, "measured": ["Measured at an unlisted temperature: a = 3.610 Å (IMD special report series 10, 303, 1964; COD 1509564). The relaxed volume is 1.2% larger."], "notes_on_the_results": {"notes": ["Relaxed YAg: space group Pm-3m, 2 atoms in the primitive cell, 23.82 Å³ per atom, 6.86 g/cm³", "Neighbours: Y has 8 Ag at 3.14 Å and 6 Y at 3.63 Å. Ag has 8 Y at 3.14 Å and 6 Ag at 3.63 Å.", "Formation energy: −0.323 eV per atom, from hcp Y (space group P6_3/mmc, ferromagnetic in r²SCAN, unlike the real metal; the moments lower it by about 40 meV per atom) and fcc Ag (space group Fm-3m).", "Magnetism: no moments. No lower state came from starting with parallel or opposed spins.", "Band gap (r²SCAN): none, so it is a metal. The density of states at the Fermi level, averaged over about 0.1 eV, is 0.56 per eV per atom."]}, "run_times": {"this_calculation": ["r²SCAN single point, 8 runs: from 1 s (2 atoms, 1,024 k-points, light settings) to 12 s (4 atoms, 512 k-points, spin-polarised, light settings) on 4 vCPUs, summing to 46 s.", "r²SCAN relaxation, 2 runs (2 atoms, 4 steps): 6 s (2,048 k-points) and 7 s (4,394 k-points) on 4 vCPUs (AMD EPYC).", "r²SCAN single point with band energies (2 atoms, 11×11×11 k-mesh, bands at 176 k-points): 3 s on 4 vCPUs (Intel Xeon).", "Together these used 4.1 vCPU-minutes."]}}